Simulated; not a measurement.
{"formula": "Ti4RuRh3", "space_group": "P4/mmm", "property": "pair of antisites", "of": {"defect": "two of Rh, Ru and Ti on each other's sites", "charge": 0}, "method": {"name": "r²SCAN supercell, relaxed in a fixed cell", "program": "dft", "known_error": "It wasn't checked against measurement; in seven tests a larger cell changed it by up to 0.34 eV, and may change it by more where the two atoms aren't neighbours or leave their sites."}, "notes": ["An element's sites are numbered in the order in which the structure lists them."], "values": {"energy_to_exchange_two_nearby_atoms_eV": null}, "structure": {"cell": {"a": 3.118, "c": 12.057}, "sites": [["Ti", "2g", 0, 0, 0.124], ["Ti", "2g", 0, 0, 0.3751], ["Ru", "1c", 0.5, 0.5, 0], ["Rh", "1d", 0.5, 0.5, 0.5], ["Rh", "2h", 0.5, 0.5, 0.2511]], "relaxed_in": "r²SCAN", "starting_structure": "a calculated one from the Alexandria database"}, "ground_state": {"method": "r²SCAN", "program": "dft", "energy_above_hull_meV_per_atom": 31, "magnetic_order": "none"}, "notes_on_the_results": {"notes": ["Its energy isn't settled. It changes the moments of atoms over 5.0 Å away by up to 0.5 μB, so either its own holes or electrons have settled far from it, or the whole supercell has turned magnetic. In a supercell of 72 atoms that repeats every 9.4 Å, the calculation gave 0.09 eV for the exchange of Rh1–Ru (6.79 Å). The swap is set against the supercell relaxed without it, which lies 0.10 eV under the undistorted crystal. The cell's net moment changed by 1.42 μB. A lone swap's energy in this crystal may be very different, so nothing here counts as a value. A learned potential (PET-OMat) gave DFT its first guess."]}, "run_times": {"this_property": ["The learned potential PET-OMat, relaxations of a supercell with an antisite pair (72 atoms, 9 defect positions): 43 s on 16 vCPUs (AMD EPYC).", "r²SCAN relaxation in a fixed cell, 7 runs (72 atoms, 3×3×3 k-mesh): from 95 s (3 steps) to 22 min (spin-polarised, 6 steps) on 16 vCPUs (AMD EPYC), summing to 98 min.", "r²SCAN single point, 9 runs (72 atoms): from 2.8 min (3×3×3 k-mesh, spin-polarised) to 14 min (150 k-points) on 16 vCPUs, summing to 73 min.", "r²SCAN single point, 2 runs (8 atoms): 4 s (243 k-points) and 18 s (1,350 k-points) on 4 vCPUs (AMD EPYC).", "r²SCAN single point (72 atoms, 150 k-points, spin-polarised): 48 min on 32 vCPUs (Intel Xeon).", "Together these used 71 vCPU-hours.", "Its runs, timed or not, include those on the perfect crystal."]}}